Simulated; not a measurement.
{"formula": "C6O3N6", "space_group": "P6_3/m", "property": "phonon spectrum", "method": {"name": "harmonic phonons by finite displacements in r²SCAN+rVV10", "program": "The DFT code for the forces and phonopy 4.13 for the dynamical matrices, with our own scripts for the force constants, their interpolation and the sums", "known_error": "In our tests of r²SCAN on insulators without moments, the highest optical frequency at Γ, without any longitudinal shift, was typically 1.3% from the measured one (91 crystals) and the entropy at 298 K 1.2% (62), with nine in ten within about 6 and 4%, but one soft polar mode was 30% too low. Those tests had phonopy's usual interpolation, and not this one, which hasn't been tested against measurement. It's least sure for the softest sound waves, which it can make too stiff or too soft, and so for the displacements, above all in layers, chains or molecules."}, "notes": ["The force constants are from frozen waves at 4 distinct wavevectors, on a superlattice that is at least 10 Å across. One further wave was calculated apart, and the interpolation doesn't use it.", "The LO–TO splitting is from Born charges and ε∞ found by perturbation theory with r²SCAN.", "The sums over the modes are given whether or not the crystal survives to each temperature, and leave out anharmonicity and thermal expansion.", "The low modes, which move whole molecules or free atoms against one another, weren't tested against measurement.", "An instability between the calculated wavevectors could be missed, as could a weak one to a uniform strain.", "The Debye temperature is that of a Debye spectrum with the same mean frequency, and can lie far from the usual one, which rests on the sound waves.", "The remaining notes are on the crystal's structure and ground state.", "In a crystal of molecules, the gap in r²SCAN+rVV10 was typically 35 to 45% narrower than by G₀W₀ in our tests."], "caution": "Some of these results are doubtful; see the notes after them.", "structure": {"cell": {"a": 9.053, "c": 5.342}, "sites": [["C", "6h", 0.1486, 0.5279, 0.25], ["C", "6h", 0.2044, 0.7095, 0.25], ["O", "6h", -0.0017, 0.4148, 0.25], ["N", "6h", 0.0835, 0.7497, 0.25], ["N", "6h", 0.2156, 0.1968, 0.25]], "relaxed_in": "r²SCAN+rVV10", "starting_structure": "a measured one from the Crystallography Open Database"}, "values": {"has_imaginary_modes": false, "highest_frequency_cm-1": 2259, "optical_frequencies_at_gamma_cm-1": [69, 69, 78, 78, 84, 89, 89, 98, 101, 133, 135, 135, 136, 136, 149, 149, 157, 163, 164, 174, 174, 209, 218, 258, 258, 259, 259, 314, 314, 315, 315, 407, 407, 412, 412, 435, 436, 463, 463, 479, 479, 481, 481, 526, 528, 536, 536, 536, 536, 623, 626, 690, 690, 696, 696, 751, 755, 844, 844, 1000, 1000, 1004, 1004, 1237, 1237, 1239, 1239, 1245, 1246, 1321, 1327, 1360, 1360, 1372, 1372, 1619, 1619, 1649, 1649, 1667, 1672, 2215, 2215, 2232, 2232, 2242, 2259], "frequencies_at_zone_boundary_cm-1": {"M": [35, 41, 43, 52, 58, 62, 68, 69, 86, 93, 116, 120, 127, 129, 129, 141, 143, 144, 150, 156, 167, 170, 171, 175, 210, 213, 257, 257, 263, 263, 313, 315, 317, 317, 407, 409, 410, 411, 435, 435, 462, 462, 480, 481, 482, 483, 526, 526, 535, 535, 537, 537, 624, 626, 690, 692, 694, 696, 752, 754, 844, 844, 998, 1002, 1006, 1006, 1237, 1237, 1238, 1239, 1245, 1246, 1323, 1324, 1360, 1361, 1381, 1400, 1619, 1646, 1648, 1651, 1672, 1673, 2213, 2215, 2232, 2246, 2254, 2256], "A": [46, 46, 46, 46, 91, 91, 100, 100, 104, 104, 104, 104, 127, 127, 138, 138, 138, 138, 150, 150, 150, 150, 166, 166, 221, 221, 258, 258, 258, 258, 315, 315, 315, 315, 410, 410, 410, 410, 436, 436, 463, 463, 480, 480, 480, 480, 527, 527, 536, 536, 536, 536, 625, 625, 694, 694, 694, 694, 757, 757, 844, 844, 1001, 1001, 1001, 1001, 1238, 1238, 1238, 1238, 1246, 1246, 1324, 1324, 1365, 1365, 1365, 1365, 1629, 1629, 1629, 1629, 1668, 1668, 2222, 2222, 2222, 2222, 2248, 2248], "L": [50, 50, 53, 53, 69, 69, 102, 102, 108, 108, 110, 110, 122, 122, 134, 134, 141, 141, 149, 149, 153, 153, 176, 176, 213, 213, 258, 258, 260, 260, 315, 315, 316, 316, 409, 409, 410, 410, 435, 435, 462, 462, 481, 481, 482, 482, 527, 527, 536, 536, 536, 536, 625, 625, 694, 694, 696, 696, 755, 755, 844, 844, 1001, 1001, 1002, 1002, 1237, 1237, 1238, 1238, 1246, 1246, 1324, 1324, 1367, 1367, 1374, 1374, 1629, 1629, 1630, 1630, 1671, 1671, 2222, 2222, 2227, 2227, 2247, 2247]}, "dispersion_cm-1": {"(ζ, 0, 0)": {"ζ = 0": [0, 0, 0, 69, 69, 78, 78, 84, 89, 89, 98, 101, 133, 135, 135, 136, 136, 149, 149, 157, 163, 164, 174, 174, 209, 218, 258, 258, 259, 259, 314, 314, 315, 319, 407, 408, 412, 412, 435, 437, 463, 463, 479, 479, 481, 483, 526, 528, 535, 535, 536, 536, 623, 626, 690, 690, 696, 696, 751, 755, 844, 844, 1000, 1004, 1004, 1004, 1237, 1237, 1239, 1239, 1245, 1246, 1321, 1327, 1360, 1360, 1372, 1406, 1619, 1649, 1649, 1652, 1667, 1672, 2215, 2215, 2232, 2242, 2252, 2259], "ζ = 1/4*": [17, 19, 33, 61, 68, 69, 72, 74, 90, 92, 103, 112, 131, 133, 135, 138, 141, 145, 148, 157, 167, 168, 172, 175, 209, 216, 257, 257, 261, 262, 314, 314, 316, 318, 407, 408, 411, 412, 435, 436, 462, 463, 480, 480, 482, 483, 526, 527, 535, 535, 536, 537, 623, 626, 690, 691, 695, 696, 751, 754, 844, 844, 999, 1002, 1005, 1006, 1237, 1237, 1238, 1239, 1245, 1246, 1322, 1326, 1360, 1360, 1376, 1404, 1619, 1647, 1649, 1650, 1670, 1673, 2214, 2215, 2232, 2244, 2253, 2258], "ζ = 1/2": [35, 41, 43, 52, 58, 62, 68, 69, 86, 93, 116, 120, 127, 129, 129, 141, 143, 144, 150, 156, 167, 170, 171, 175, 210, 213, 257, 257, 263, 263, 313, 315, 317, 317, 407, 409, 410, 411, 435, 435, 462, 462, 480, 481, 482, 483, 526, 526, 535, 535, 537, 537, 624, 626, 690, 692, 694, 696, 752, 754, 844, 844, 998, 1002, 1006, 1006, 1237, 1237, 1238, 1239, 1245, 1246, 1323, 1324, 1360, 1361, 1381, 1400, 1619, 1646, 1648, 1651, 1672, 1673, 2213, 2215, 2232, 2246, 2254, 2256]}, "(ζ, ζ, 0)": {"ζ = 0": [0, 0, 0, 69, 69, 78, 78, 84, 89, 89, 98, 101, 133, 135, 135, 136, 136, 149, 149, 157, 163, 164, 174, 174, 209, 218, 258, 258, 259, 259, 314, 314, 315, 319, 407, 408, 412, 412, 435, 437, 463, 463, 479, 479, 481, 483, 526, 528, 535, 535, 536, 536, 623, 626, 690, 690, 696, 696, 751, 755, 844, 844, 1000, 1004, 1004, 1004, 1237, 1237, 1239, 1239, 1245, 1246, 1321, 1327, 1360, 1360, 1372, 1406, 1619, 1649, 1649, 1652, 1667, 1672, 2215, 2215, 2232, 2242, 2252, 2259], "ζ = 1/3*": [40, 46, 46, 50, 50, 59, 69, 75, 75, 107, 112, 112, 127, 127, 138, 138, 143, 146, 151, 162, 162, 171, 171, 175, 212, 212, 255, 260, 260, 264, 313, 316, 316, 317, 407, 410, 410, 411, 435, 435, 462, 462, 481, 481, 481, 483, 526, 526, 534, 536, 536, 537, 625, 625, 690, 693, 693, 696, 753, 753, 844, 844, 1000, 1003, 1003, 1007, 1237, 1237, 1237, 1239, 1246, 1246, 1324, 1324, 1358, 1372, 1372, 1401, 1620, 1646, 1646, 1649, 1673, 1673, 2212, 2223, 2223, 2251, 2251, 2255], "ζ = 1/2": [35, 41, 43, 52, 58, 62, 68, 69, 86, 93, 116, 120, 127, 129, 129, 141, 143, 144, 150, 156, 167, 170, 171, 175, 210, 213, 257, 257, 263, 263, 313, 315, 317, 317, 407, 409, 410, 411, 435, 435, 462, 462, 480, 481, 482, 483, 526, 526, 535, 535, 537, 537, 624, 626, 690, 692, 694, 696, 752, 754, 844, 844, 998, 1002, 1006, 1006, 1237, 1237, 1238, 1239, 1245, 1246, 1323, 1324, 1360, 1361, 1381, 1400, 1619, 1646, 1648, 1651, 1672, 1673, 2213, 2215, 2232, 2246, 2254, 2256]}, "(0, 0, ζ)": {"ζ = 0": [0, 0, 0, 69, 69, 78, 78, 84, 89, 89, 98, 102, 133, 135, 135, 136, 136, 149, 149, 157, 163, 164, 174, 174, 218, 229, 258, 258, 259, 259, 314, 314, 315, 315, 407, 407, 412, 412, 435, 437, 463, 463, 479, 479, 481, 481, 526, 528, 535, 535, 536, 536, 623, 626, 690, 690, 696, 696, 755, 757, 844, 844, 1000, 1000, 1004, 1004, 1237, 1237, 1239, 1239, 1245, 1246, 1321, 1327, 1360, 1360, 1372, 1372, 1619, 1619, 1649, 1649, 1667, 1672, 2215, 2215, 2232, 2232, 2242, 2259], "ζ = 1/4*": [23, 23, 56, 63, 63, 86, 95, 95, 95, 95, 96, 110, 126, 135, 135, 136, 136, 146, 147, 147, 165, 166, 167, 167, 218, 227, 258, 258, 259, 259, 314, 314, 315, 315, 408, 408, 411, 411, 436, 436, 463, 463, 480, 480, 481, 481, 526, 528, 536, 536, 536, 536, 623, 626, 691, 691, 696, 696, 756, 757, 844, 844, 1000, 1000, 1003, 1003, 1237, 1237, 1238, 1238, 1245, 1246, 1322, 1326, 1361, 1361, 1370, 1370, 1621, 1621, 1642, 1642, 1667, 1670, 2217, 2217, 2229, 2229, 2243, 2255], "ζ = 1/2": [46, 46, 46, 46, 91, 91, 100, 100, 104, 104, 104, 104, 127, 127, 138, 138, 138, 138, 150, 150, 150, 150, 166, 166, 221, 221, 258, 258, 258, 258, 315, 315, 315, 315, 410, 410, 410, 410, 436, 436, 463, 463, 480, 480, 480, 480, 527, 527, 536, 536, 536, 536, 625, 625, 694, 694, 694, 694, 757, 757, 844, 844, 1001, 1001, 1001, 1001, 1238, 1238, 1238, 1238, 1246, 1246, 1324, 1324, 1365, 1365, 1365, 1365, 1629, 1629, 1629, 1629, 1668, 1668, 2222, 2222, 2222, 2222, 2248, 2248]}}, "density_of_states": {"bin_width_cm-1": 200, "percent_of_modes": [27, 11, 20, 9, 3, 4, 13, 0, 7, 0, 0, 7]}, "mean_frequency_cm-1": 712, "mean_frequency_by_element_cm-1": {"C": 878, "O": 488, "N": 658}, "debye_temperature_of_the_mean_frequency_K": 1365, "widest_gap_cm-1": 539, "branch_groups": [{"branches": 24, "range_cm-1": [0, 176], "kinetic_energy_percent": {"N": 57, "O": 24, "C": 19}}, {"branches": 2, "range_cm-1": [209, 229], "kinetic_energy_percent": {"O": 70, "C": 24}}, {"branches": 4, "range_cm-1": [255, 264], "kinetic_energy_percent": {"C": 60, "N": 28, "O": 13}}, {"branches": 4, "range_cm-1": [313, 319], "kinetic_energy_percent": {"O": 51, "N": 33, "C": 16}}, {"branches": 4, "range_cm-1": [407, 412], "kinetic_energy_percent": {"O": 65, "C": 29}}, {"branches": 2, "range_cm-1": [435, 437], "kinetic_energy_percent": {"N": 65, "O": 32}}, {"branches": 2, "range_cm-1": [462, 463], "kinetic_energy_percent": {"N": 80, "C": 16}}, {"branches": 4, "range_cm-1": [479, 483], "kinetic_energy_percent": {"N": 93}}, {"branches": 2, "range_cm-1": [526, 528], "kinetic_energy_percent": {"N": 87, "C": 13}}, {"branches": 4, "range_cm-1": [535, 537], "kinetic_energy_percent": {"N": 72, "C": 27}}, {"branches": 2, "range_cm-1": [623, 626], "kinetic_energy_percent": {"O": 62, "C": 32}}, {"branches": 4, "range_cm-1": [690, 696], "kinetic_energy_percent": {"C": 88}}, {"branches": 2, "range_cm-1": [751, 757], "kinetic_energy_percent": {"C": 94}}, {"branches": 2, "range_cm-1": [844, 844], "kinetic_energy_percent": {"C": 75, "N": 16}}, {"branches": 4, "range_cm-1": [998, 1007], "kinetic_energy_percent": {"C": 68, "N": 26}}, {"branches": 4, "range_cm-1": [1237, 1239], "kinetic_energy_percent": {"C": 82}}, {"branches": 2, "range_cm-1": [1245, 1246], "kinetic_energy_percent": {"C": 99}}, {"branches": 2, "range_cm-1": [1321, 1327], "kinetic_energy_percent": {"C": 84, "N": 15}}, {"branches": 4, "range_cm-1": [1358, 1406], "kinetic_energy_percent": {"C": 93}}, {"branches": 4, "range_cm-1": [1619, 1652], "kinetic_energy_percent": {"C": 66, "O": 33}}, {"branches": 2, "range_cm-1": [1667, 1673], "kinetic_energy_percent": {"C": 66, "O": 33}}, {"branches": 6, "range_cm-1": [2212, 2259], "kinetic_energy_percent": {"N": 99}}], "zero_point_energy_meV_per_atom": 132.4, "vibrational_free_energy_meV_per_atom": {"50 K": 132, "100 K": 130, "200 K": 122, "298 K": 108, "600 K": 38, "1000 K": -99}, "vibrational_entropy_J_per_K_mol_atoms": {"50 K": 1.9, "100 K": 5.2, "200 K": 11.2, "298 K": 16.1, "600 K": 27.5, "1000 K": 38.0}, "isochoric_heat_capacity_J_per_K_mol_atoms": {"50 K": 3.2, "100 K": 6.5, "200 K": 10.9, "298 K": 13.8, "600 K": 18.9, "1000 K": 22.0}, "isochoric_specific_heat_at_298_K_J_per_g_K": 1.01, "mean_on_site_force_constant_N_per_m": {"C": 726, "O": 444, "N": 814}, "rms_displacement_along_one_axis_at_298_K_Å": {"C": 0.159, "O": 0.176, "N": 0.187}, "rms_displacement_along_one_axis_at_0_K_Å": {"C": 0.064, "O": 0.073, "N": 0.078}, "rms_displacement_by_axis_at_298_K_Å": {"C": {"c": 0.158, "perpendicular to c": 0.16}, "O": {"c": 0.182, "perpendicular to c": 0.173}, "N": {"c": 0.196, "perpendicular to c": 0.182}}}, "ground_state": {"method": "r²SCAN+rVV10", "program": "dft", "energy_above_hull_meV_per_atom": 507, "magnetic_order": "none"}, "notes_on_the_results": {"notes": ["For the interpolation, each force constant, apart from the dipoles' part, which is summed by Ewald's method, is shared among its pair's periodic images, with weights that fall as the seventh power of their distance, and the shares are then adjusted to meet Born and Huang's conditions of rotational invariance and zero stress. That leaves the modes at the superlattice's own wavevectors as they were calculated.", "Calculated apart, the lowest mode is 14 cm⁻¹ at q = (1/5, 0, 0), where the interpolation gives 13. Wavevectors q are in the reciprocal axes of the conventional cell.", "The optical frequencies at Γ are without the shift of the longitudinal modes, which takes none above the highest.", "The zone's boundary is listed only where a wave doubles the cell. The softest mode there has 61% of its kinetic energy on N, 21% on O and 18% on C, and moves the atoms mostly along c.", "The displacements are rough, since they rest on long waves that slide layers, chains or molecules past one another.", "The dispersion's lines are in the reciprocal axes of the conventional cell, and run from Γ up to the wave that doubles the primitive cell. A point with * is interpolated, which is least sure for the lowest branches, and can make a real mode imaginary, or an imaginary one real. At ζ = 0 the longitudinal modes have their shift for that direction."]}, "run_times": {"this_property": ["r²SCAN+rVV10 single point, 114 runs: from 10 s (30 atoms, 72 k-points) to 2.6 min (150 atoms, 15 k-points) on 16 vCPUs, summing to 65 min.", "r²SCAN DFPT permittivity and Born charges with their ground state (30 atoms, 45 k-points, further k-points of its own for the field's response): 21 s on 16 vCPUs (AMD EPYC).", "phonopy, phonon spectrum and thermal properties from given force constants (30 atoms): 18 s on 4 vCPUs (Intel Xeon).", "phonopy, phonon spectrum and thermal properties from given force constants (30 atoms): 2.0 min on 1 vCPU (Intel Xeon).", "phonopy, phonon density of states from given force constants (30 atoms): 37 s on 1 vCPU (Intel Xeon).", "phonopy, phonon dispersion from given force constants (30 atoms): 2 s on 1 vCPU (Intel Xeon).", "Together these used 17 vCPU-hours."]}}